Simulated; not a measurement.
{"material": "amorphous Si₀.₈Zr₀.₂O₁.₄₅N₀.₃₆ on GaN", "family": "amorphous insulators on GaN and silicon carbide", "design": {"channel": "GaN", "host": "Si", "guest": "Zr", "share": 0.2, "nitrogen": 0.2}, "what": "one periodic stack of amorphous Si₀.₈Zr₀.₂O₁.₄₅N₀.₃₆ and GaN(0001), with two interfaces", "formula": "Ga120Zr9H18N138O72Si36", "method": "Quenched from the melt with the learned potential PET-MAD, and partly relaxed in r²SCAN with the channel's inner planes held. The barriers use this stack's line-up, HSE06 edges for the channel, and dielectric-dependent PBE0 edges for the vibrating glass. The channel is two mirrored halves, whose backs are capped with hydrogen and face each other across a gap.", "check_against_measurements": {"summary": "Barriers for holes were compared with 18 photoemission values from three groups, mostly of simple oxides on GaN. A change of insulator within one group's values was 0.63 eV off, against 1.03 eV for predicting no change, but among the metal oxides alone it was hardly better than predicting no change. Barriers for electrons failed the same check (1.6 eV off, no better than no change), and oxynitrides, the interface's own dipole and the other properties are unchecked.", "properties": {"barrier for holes": {"bar": "missed, with an error in a change of 0.63 eV, where 0.5 was allowed and predicting no change gives 1.03", "least_change_taken_as_resolved": "0.65 eV"}}, "failed": {"barrier for electrons": "an error in a change of 1.63 eV, against a bar of 0.50 and 1.60 for predicting no change"}}, "known_limit": "Against 12 measured cases on GaN and SiC, ten of this method's conduction edges were within about 0.8 eV, as often high as low. MgO's was about 3 eV too low, and that of an oxide of Al and Ti 1.5 eV too high. So a change in the barrier for electrons between insulators was no better than predicting none.", "caveats": ["By our own rule, a cell is partly crystallised if its cations' strongest Bragg peak is over half a perfect crystal's. Glassy ones have 0.15 to 0.4 of it, and some lie between.", "The hybrid's gaps of these glasses can miss those of real films by about 2 eV either way. Silica's is 9.9 eV against a measured 8.9 (Afanas'ev and Stesmans, 2000), and MgO's barriers on GaN are 2.3 eV for holes and 0.1 for electrons, against a measured 1.2 and 2.8 (Supardan and colleagues, 2019)."], "against_photoemission": "This very pair wasn't compared. In the check's SiO₂ on GaN, the barrier for holes is within 0.1 eV of the median of 2 series of measurements (whose values span 1.2 eV). Nitrogen moves the valence edge, and this design may miss by another amount.", "quench_ps": 13.8, "partly_crystallised": false, "strongest_bragg_peak_of_the_cations": 0.199, "barriers_ev": {"electrons": 3.851, "holes": -0.226}, "r2scan_gap_at_one_k_point_ev": 0.517, "largest_force_left_ev_angstrom": 0.039, "structure_from_learned_potential": {"lattice_angstrom": [[9.567, 5.524, 0.0], [-9.567, 5.524, 0.0], [0.0, 0.0, 48.368]], "sites_fractional": [["Ga", 0.9877, 0.4933, 0.5772], ["Ga", 0.1662, 0.8391, 0.5788], ["Ga", 0.002, 0.9981, 0.5827], ["Ga", 0.1693, 0.3378, 0.5823], ["Ga", 0.3305, 0.6614, 0.5746], ["Ga", 0.3424, 0.1664, 0.5815], ["Ga", 0.5035, 0.4999, 0.5788], ["Ga", 0.6689, 0.8337, 0.573], ["Ga", 0.4965, 0.9997, 0.581], ["Ga", 0.671, 0.3345, 0.5801], ["Ga", 0.8332, 0.6714, 0.5798], ["Ga", 0.8316, 0.165, 0.5831], ["N", 0.1625, 0.6638, 0.569], ["N", 0.3341, 0.999, 0.5654], ["N", 0.1711, 0.1696, 0.5699], ["N", 0.335, 0.4986, 0.566], ["N", 0.4981, 0.8313, 0.5674], ["N", 0.5052, 0.3347, 0.5663], ["N", 0.6667, 0.668, 0.5649], ["N", 0.8357, 0.0016, 0.567], ["N", 0.6666, 0.1628, 0.5676], ["N", 0.8332, 0.5068, 0.5651], ["N", 0.9978, 0.8351, 0.5661], ["N", 0.9986, 0.3319, 0.568], ["Ga", 0.1649, 0.667, 0.5258], ["Ga", 0.334, 0.001, 0.526], ["Ga", 0.1679, 0.1668, 0.528], ["Ga", 0.3335, 0.4979, 0.5256], ["Ga", 0.4999, 0.8349, 0.5253], ["Ga", 0.5007, 0.3325, 0.5264], ["Ga", 0.6669, 0.6653, 0.525], ["Ga", 0.8363, 0.0026, 0.5262], ["Ga", 0.6672, 0.1663, 0.5272], ["Ga", 0.8323, 0.5008, 0.5254], ["Ga", 0.9988, 0.834, 0.5263], ["Ga", 0.9997, 0.3321, 0.5268], ["N", 0.0, 0.5, 0.5132], ["N", 0.1667, 0.8333, 0.5132], ["N", 0.0, 0.0, 0.5132], ["N", 0.1667, 0.3333, 0.5132], ["N", 0.3333, 0.6667, 0.5132], ["N", 0.3333, 0.1667, 0.5132], ["N", 0.5, 0.5, 0.5132], ["N", 0.6667, 0.8333, 0.5132], ["N", 0.5, 0.0, 0.5132], ["N", 0.6667, 0.3333, 0.5132], ["N", 0.8333, 0.6667, 0.5132], ["N", 0.8333, 0.1667, 0.5132], ["Ga", 0.0, 0.5, 0.4727], ["Ga", 0.1667, 0.8333, 0.4727], ["Ga", 0.0, 0.0, 0.4727], ["Ga", 0.1667, 0.3333, 0.4727], ["Ga", 0.3333, 0.6667, 0.4727], ["Ga", 0.3333, 0.1667, 0.4727], ["Ga", 0.5, 0.5, 0.4727], ["Ga", 0.6667, 0.8333, 0.4727], ["Ga", 0.5, 0.0, 0.4727], ["Ga", 0.6667, 0.3333, 0.4727], ["Ga", 0.8333, 0.6667, 0.4727], ["Ga", 0.8333, 0.1667, 0.4727], ["N", 0.1667, 0.6667, 0.4595], ["N", 0.3333, 1.0, 0.4595], ["N", 0.1667, 0.1667, 0.4595], ["N", 0.3333, 0.5, 0.4595], ["N", 0.5, 0.8333, 0.4595], ["N", 0.5, 0.3333, 0.4595], ["N", 0.6667, 0.6667, 0.4595], ["N", 0.8333, 1.0, 0.4595], ["N", 0.6667, 0.1667, 0.4595], ["N", 0.8333, 0.5, 0.4595], ["N", 0.0, 0.8333, 0.4595], ["N", 1.0, 0.3333, 0.4595], ["Ga", 0.1667, 0.6667, 0.419], ["Ga", 0.3333, 1.0, 0.419], ["Ga", 0.1667, 0.1667, 0.419], ["Ga", 0.3333, 0.5, 0.419], ["Ga", 0.5, 0.8333, 0.419], ["Ga", 0.5, 0.3333, 0.419], ["Ga", 0.6667, 0.6667, 0.419], ["Ga", 0.8333, 1.0, 0.419], ["Ga", 0.6667, 0.1667, 0.419], ["Ga", 0.8333, 0.5, 0.419], ["Ga", 0.0, 0.8333, 0.419], ["Ga", 1.0, 0.3333, 0.419], ["N", 0.0, 0.5, 0.4058], ["N", 0.1667, 0.8333, 0.4058], ["N", 0.0, 0.0, 0.4058], ["N", 0.1667, 0.3333, 0.4058], ["N", 0.3333, 0.6667, 0.4058], ["N", 0.3333, 0.1667, 0.4058], ["N", 0.5, 0.5, 0.4058], ["N", 0.6667, 0.8333, 0.4058], ["N", 0.5, 0.0, 0.4058], ["N", 0.6667, 0.3333, 0.4058], ["N", 0.8333, 0.6667, 0.4058], ["N", 0.8333, 0.1667, 0.4058], ["Ga", 0.0, 0.5, 0.3653], ["Ga", 0.1667, 0.8333, 0.3653], ["Ga", 0.0, 0.0, 0.3653], ["Ga", 0.1667, 0.3333, 0.3653], ["Ga", 0.3333, 0.6667, 0.3653], ["Ga", 0.3333, 0.1667, 0.3653], ["Ga", 0.5, 0.5, 0.3653], ["Ga", 0.6667, 0.8333, 0.3653], ["Ga", 0.5, 0.0, 0.3653], ["Ga", 0.6667, 0.3333, 0.3653], ["Ga", 0.8333, 0.6667, 0.3653], ["Ga", 0.8333, 0.1667, 0.3653], ["N", 0.1667, 0.6667, 0.3521], ["N", 0.3333, 1.0, 0.3521], ["N", 0.1667, 0.1667, 0.3521], ["N", 0.3333, 0.5, 0.3521], ["N", 0.5, 0.8333, 0.3521], ["N", 0.5, 0.3333, 0.3521], ["N", 0.6667, 0.6667, 0.3521], ["N", 0.8333, 1.0, 0.3521], ["N", 0.6667, 0.1667, 0.3521], ["N", 0.8333, 0.5, 0.3521], ["N", 0.0, 0.8333, 0.3521], ["N", 1.0, 0.3333, 0.3521], ["H", 0.3333, 1.0, 0.331], ["H", 0.1667, 0.1667, 0.331], ["H", 0.3333, 0.5, 0.331], ["H", 0.5, 0.8333, 0.331], ["H", 0.6667, 0.6667, 0.331], ["H", 0.6667, 0.1667, 0.331], ["H", 0.8333, 0.5, 0.331], ["H", 0.0, 0.8333, 0.331], ["H", 1.0, 0.3333, 0.331], ["Ga", 0.9977, 0.5045, 0.0002], ["Ga", 0.1863, 0.8493, 0.9982], ["Ga", 0.9956, 0.9962, 0.0012], ["Ga", 0.1751, 0.3317, 0.9946], ["Ga", 0.3281, 0.6869, 0.9987], ["Ga", 0.328, 0.1599, 0.003], ["Ga", 0.5047, 0.5187, 0.0004], ["Ga", 0.6539, 0.8167, 0.0013], ["Ga", 0.5078, 0.0152, 0.9992], ["Ga", 0.6692, 0.3428, 0.0013], ["Ga", 0.8363, 0.6703, 0.0005], ["Ga", 0.8359, 0.1686, 0.006], ["N", 0.1597, 0.6679, 0.014], ["N", 0.345, 0.0053, 0.0164], ["N", 0.1617, 0.1678, 0.0144], ["N", 0.3306, 0.5104, 0.0099], ["N", 0.5025, 0.8414, 0.0122], ["N", 0.4966, 0.3399, 0.0106], ["N", 0.6742, 0.6692, 0.0168], ["N", 0.8241, 0.9933, 0.0119], ["N", 0.6742, 0.1777, 0.0141], ["N", 0.833, 0.5031, 0.0147], ["N", 0.0073, 0.835, 0.0121], ["N", 0.0065, 0.3361, 0.0104], ["Ga", 0.1662, 0.6674, 0.0537], ["Ga", 0.3337, 0.9992, 0.055], ["Ga", 0.1659, 0.1675, 0.0539], ["Ga", 0.3317, 0.5011, 0.0522], ["Ga", 0.4996, 0.8342, 0.0533], ["Ga", 0.4994, 0.3344, 0.0533], ["Ga", 0.6681, 0.6667, 0.0555], ["Ga", 0.8323, 0.9975, 0.0543], ["Ga", 0.6655, 0.1672, 0.0546], ["Ga", 0.8337, 0.501, 0.0543], ["Ga", 0.0019, 0.8329, 0.053], ["Ga", 0.0037, 0.3361, 0.0532], ["N", 0.0, 0.5, 0.0669], ["N", 0.1667, 0.8333, 0.0669], ["N", 0.0, 0.0, 0.0669], ["N", 0.1667, 0.3333, 0.0669], ["N", 0.3333, 0.6667, 0.0669], ["N", 0.3333, 0.1667, 0.0669], ["N", 0.5, 0.5, 0.0669], ["N", 0.6667, 0.8333, 0.0669], ["N", 0.5, 0.0, 0.0669], ["N", 0.6667, 0.3333, 0.0669], ["N", 0.8333, 0.6667, 0.0669], ["N", 0.8333, 0.1667, 0.0669], ["Ga", 0.0, 0.5, 0.1074], ["Ga", 0.1667, 0.8333, 0.1074], ["Ga", 0.0, 0.0, 0.1074], ["Ga", 0.1667, 0.3333, 0.1074], ["Ga", 0.3333, 0.6667, 0.1074], ["Ga", 0.3333, 0.1667, 0.1074], ["Ga", 0.5, 0.5, 0.1074], ["Ga", 0.6667, 0.8333, 0.1074], ["Ga", 0.5, 0.0, 0.1074], ["Ga", 0.6667, 0.3333, 0.1074], ["Ga", 0.8333, 0.6667, 0.1074], ["Ga", 0.8333, 0.1667, 0.1074], ["N", 0.1667, 0.6667, 0.1206], ["N", 0.3333, 1.0, 0.1206], ["N", 0.1667, 0.1667, 0.1206], ["N", 0.3333, 0.5, 0.1206], ["N", 0.5, 0.8333, 0.1206], ["N", 0.5, 0.3333, 0.1206], ["N", 0.6667, 0.6667, 0.1206], ["N", 0.8333, 1.0, 0.1206], ["N", 0.6667, 0.1667, 0.1206], ["N", 0.8333, 0.5, 0.1206], ["N", 0.0, 0.8333, 0.1206], ["N", 1.0, 0.3333, 0.1206], ["Ga", 0.1667, 0.6667, 0.1611], ["Ga", 0.3333, 1.0, 0.1611], ["Ga", 0.1667, 0.1667, 0.1611], ["Ga", 0.3333, 0.5, 0.1611], ["Ga", 0.5, 0.8333, 0.1611], ["Ga", 0.5, 0.3333, 0.1611], ["Ga", 0.6667, 0.6667, 0.1611], ["Ga", 0.8333, 1.0, 0.1611], ["Ga", 0.6667, 0.1667, 0.1611], ["Ga", 0.8333, 0.5, 0.1611], ["Ga", 0.0, 0.8333, 0.1611], ["Ga", 1.0, 0.3333, 0.1611], ["N", 0.0, 0.5, 0.1743], ["N", 0.1667, 0.8333, 0.1743], ["N", 0.0, 0.0, 0.1743], ["N", 0.1667, 0.3333, 0.1743], ["N", 0.3333, 0.6667, 0.1743], ["N", 0.3333, 0.1667, 0.1743], ["N", 0.5, 0.5, 0.1743], ["N", 0.6667, 0.8333, 0.1743], ["N", 0.5, 0.0, 0.1743], ["N", 0.6667, 0.3333, 0.1743], ["N", 0.8333, 0.6667, 0.1743], ["N", 0.8333, 0.1667, 0.1743], ["Ga", 0.0, 0.5, 0.2148], ["Ga", 0.1667, 0.8333, 0.2148], ["Ga", 0.0, 0.0, 0.2148], ["Ga", 0.1667, 0.3333, 0.2148], ["Ga", 0.3333, 0.6667, 0.2148], ["Ga", 0.3333, 0.1667, 0.2148], ["Ga", 0.5, 0.5, 0.2148], ["Ga", 0.6667, 0.8333, 0.2148], ["Ga", 0.5, 0.0, 0.2148], ["Ga", 0.6667, 0.3333, 0.2148], ["Ga", 0.8333, 0.6667, 0.2148], ["Ga", 0.8333, 0.1667, 0.2148], ["N", 0.1667, 0.6667, 0.228], ["N", 0.3333, 1.0, 0.228], ["N", 0.1667, 0.1667, 0.228], ["N", 0.3333, 0.5, 0.228], ["N", 0.5, 0.8333, 0.228], ["N", 0.5, 0.3333, 0.228], ["N", 0.6667, 0.6667, 0.228], ["N", 0.8333, 1.0, 0.228], ["N", 0.6667, 0.1667, 0.228], ["N", 0.8333, 0.5, 0.228], ["N", 0.0, 0.8333, 0.228], ["N", 1.0, 0.3333, 0.228], ["H", 0.3333, 1.0, 0.2491], ["H", 0.1667, 0.1667, 0.2491], ["H", 0.3333, 0.5, 0.2491], ["H", 0.5, 0.8333, 0.2491], ["H", 0.6667, 0.6667, 0.2491], ["H", 0.6667, 0.1667, 0.2491], ["H", 0.8333, 0.5, 0.2491], ["H", 0.0, 0.8333, 0.2491], ["H", 1.0, 0.3333, 0.2491], ["O", 0.9691, 0.5172, 0.9631], ["O", 0.7924, 0.5521, 0.7787], ["O", 0.0183, 0.2823, 0.7323], ["O", 0.3963, 0.0458, 0.7731], ["Si", 0.4815, 0.5878, 0.8266], ["O", 0.5019, 0.5102, 0.7068], ["Zr", 0.7066, 0.825, 0.6843], ["N", 0.0283, 0.2222, 0.9111], ["O", 0.0351, 0.5973, 0.8164], ["O", 0.9363, 0.7643, 0.6775], ["Si", 0.9046, 0.6687, 0.8939], ["O", 0.5207, 0.3961, 0.7693], ["N", 0.3408, 0.5382, 0.8079], ["N", 0.7855, 0.5418, 0.7231], ["Si", 0.9556, 0.1157, 0.7963], ["Zr", 0.8491, 0.2141, 0.9016], ["Si", 0.8922, 0.8557, 0.7403], ["O", 0.7815, 0.4866, 0.8393], ["Si", 0.4053, 0.9084, 0.945], ["O", 0.2632, 0.7833, 0.7304], ["O", 0.5669, 0.6635, 0.9706], ["O", 0.6943, 0.3611, 0.9614], ["Si", 0.8977, 0.125, 0.737], ["O", 0.2512, 0.3768, 0.7624], ["N", 0.1728, 0.096, 0.9207], ["Si", 0.5939, 0.0018, 0.7179], ["O", 0.7465, 0.772, 0.723], ["Si", 0.481, 0.3804, 0.9093], ["O", 0.5843, 0.5095, 0.9297], ["O", 0.5958, 0.8531, 0.8802], ["O", 0.8594, 0.8323, 0.7736], ["N", 0.2035, 0.278, 0.9588], ["Si", 0.406, 0.1015, 0.8488], ["O", 0.4371, 0.2598, 0.6892], ["O", 0.8733, 0.3999, 0.662], ["O", 0.767, 0.0195, 0.918], ["O", 0.0649, 0.2842, 0.8007], ["O", 0.9831, 0.9927, 0.6202], ["O", 0.9974, 0.6577, 0.8685], ["O", 0.9855, 0.0022, 0.9621], ["O", 0.71, 0.7852, 0.9252], ["Si", 0.1417, 0.62, 0.7278], ["Si", 0.9834, 0.8575, 0.7965], ["O", 0.6586, 0.2275, 0.7826], ["O", 0.8597, 0.0976, 0.7699], ["Si", 0.3843, 0.0944, 0.6933], ["N", 0.329, 0.0048, 0.6627], ["O", 0.1576, 0.8842, 0.614], ["O", 0.4719, 0.9736, 0.618], ["O", 0.5613, 0.9655, 0.8018], ["Si", 0.9256, 0.086, 0.8538], ["O", 0.352, 0.1105, 0.8795], ["Si", 0.2376, 0.3744, 0.7956], ["O", 0.8469, 0.035, 0.8223], ["O", 0.3138, 0.9443, 0.923], ["O", 0.2739, 0.7226, 0.7849], ["N", 0.991, 0.7785, 0.7341], ["Si", 0.1954, 0.2787, 0.9203], ["Zr", 0.1205, 0.8429, 0.6518], ["O", 0.5461, 0.6742, 0.7622], ["O", 0.0876, 0.651, 0.6455], ["O", 0.836, 0.9891, 0.6637], ["O", 0.2921, 0.2775, 0.8106], ["Zr", 0.465, 0.755, 0.7855], ["Si", 0.666, 0.5851, 0.6344], ["Si", 0.0327, 0.5245, 0.668], ["Si", 0.5863, 0.2145, 0.9423], ["Si", 0.1872, 0.3715, 0.6492], ["O", 0.7652, 0.0993, 0.7189], ["O", 0.9722, 0.8116, 0.9106], ["Si", 0.732, 0.3539, 0.6441], ["O", 0.5533, 0.7573, 0.8257], ["N", 0.811, 0.1425, 0.8627], ["N", 0.0411, 0.6041, 0.6993], ["O", 0.5132, 0.0818, 0.7079], ["O", 0.1959, 0.413, 0.6169], ["Si", 0.1864, 0.3759, 0.7325], ["O", 0.6054, 0.1966, 0.6504], ["O", 0.5574, 0.9664, 0.7514], ["N", 0.8005, 0.6424, 0.9621], ["O", 0.5185, 0.2358, 0.8317], ["N", 0.056, 0.0361, 0.7993], ["Si", 0.6636, 0.5045, 0.8591], ["Si", 0.3839, 0.3713, 0.6911], ["Si", 0.3214, 0.0869, 0.912], ["N", 0.4878, 0.8316, 0.9333], ["O", 0.2552, 0.0415, 0.8327], ["O", 0.2967, 0.8069, 0.9709], ["Si", 0.8389, 0.5213, 0.9492], ["O", 0.2331, 0.0391, 0.973], ["Zr", 0.6055, 0.5503, 0.7418], ["N", 0.0343, 0.5734, 0.7574], ["O", 0.5751, 0.3888, 0.8822], ["N", 0.1036, 0.8233, 0.7841], ["O", 0.2459, 0.3101, 0.7108], ["Si", 0.1111, 0.6748, 0.7874], ["O", 0.9555, 0.0172, 0.7303], ["O", 0.6981, 0.231, 0.9194], ["O", 0.1369, 0.4621, 0.6676], ["O", 0.3369, 0.4028, 0.6616], ["O", 0.4151, 0.1808, 0.6159], ["O", 0.8577, 0.1461, 0.6194], ["N", 0.3354, 0.3814, 0.9026], ["Zr", 0.6231, 0.964, 0.8457], ["O", 0.9218, 0.7612, 0.8246], ["Si", 0.4516, 0.0861, 0.6365], ["N", 0.5705, 0.5132, 0.833], ["Si", 0.5494, 0.0645, 0.7776], ["O", 0.6788, 0.4637, 0.651], ["Si", 0.6189, 0.8662, 0.9135], ["O", 0.5284, 0.5196, 0.6152], ["O", 0.81, 0.675, 0.6168], ["O", 0.7631, 0.6421, 0.8778], ["Si", 0.9387, 0.631, 0.8367], ["Zr", 0.2344, 0.9238, 0.7487], ["O", 0.4688, 0.9974, 0.8522], ["N", 0.5179, 0.067, 0.962], ["O", 0.8637, 0.5369, 0.9159], ["O", 0.0941, 0.1618, 0.8479], ["Si", 0.9343, 0.0844, 0.6385], ["Si", 0.9274, 0.6706, 0.7041], ["O", 0.2556, 0.0349, 0.7152], ["Si", 0.6661, 0.6525, 0.9461], ["N", 0.4565, 0.2324, 0.9278], ["Si", 0.8909, 0.5925, 0.7517], ["O", 0.0738, 0.2079, 0.6533], ["O", 0.7777, 0.3659, 0.6116], ["Zr", 0.9371, 0.9754, 0.9135], ["O", 0.8986, 0.9574, 0.8736], ["O", 0.644, 0.6827, 0.6565], ["Si", 0.1804, 0.1281, 0.8239], ["O", 0.565, 0.8705, 0.6989], ["Si", 0.1542, 0.1045, 0.9556], ["Zr", 0.6203, 0.3737, 0.8], ["O", 0.2237, 0.5337, 0.7257]]}, "structure_after_r2scan": {"lattice_angstrom": [[9.567, 5.524, 0.0], [-9.567, 5.524, 0.0], [0.0, 0.0, 48.368]], "sites_fractional": [["Ga", 0.9908, 0.4942, 0.5781], ["Ga", 0.1634, 0.8372, 0.5801], ["Ga", 0.9963, 0.9946, 0.5816], ["Ga", 0.1674, 0.3351, 0.5823], ["Ga", 0.3311, 0.6608, 0.5757], ["Ga", 0.3391, 0.1632, 0.5823], ["Ga", 0.5018, 0.4986, 0.5795], ["Ga", 0.6701, 0.8335, 0.5738], ["Ga", 0.4945, 0.9973, 0.5809], ["Ga", 0.6696, 0.3325, 0.5802], ["Ga", 0.8315, 0.6681, 0.5812], ["Ga", 0.8297, 0.1638, 0.5828], ["N", 0.1636, 0.6641, 0.5688], ["N", 0.3306, 0.9963, 0.5657], ["N", 0.1685, 0.1665, 0.5698], ["N", 0.3336, 0.4973, 0.5662], ["N", 0.4983, 0.8298, 0.5672], ["N", 0.5026, 0.3322, 0.5669], ["N", 0.6663, 0.6666, 0.5654], ["N", 0.8334, 0.002, 0.5659], ["N", 0.6642, 0.1609, 0.5673], ["N", 0.8338, 0.5041, 0.5658], ["N", 0.9952, 0.8313, 0.5662], ["N", 0.9977, 0.3315, 0.5679], ["Ga", 0.165, 0.6671, 0.5264], ["Ga", 0.3331, 0.0004, 0.5264], ["Ga", 0.1675, 0.1663, 0.5281], ["Ga", 0.3334, 0.4981, 0.526], ["Ga", 0.4999, 0.8346, 0.5257], ["Ga", 0.5003, 0.3322, 0.5269], ["Ga", 0.6672, 0.6655, 0.5256], ["Ga", 0.8354, 0.0023, 0.526], ["Ga", 0.6668, 0.1659, 0.5272], ["Ga", 0.8327, 0.5009, 0.5261], ["Ga", 0.9985, 0.8331, 0.5267], ["Ga", 0.9995, 0.3321, 0.5271], ["N", 0.0, 0.5, 0.5132], ["N", 0.1667, 0.8333, 0.5132], ["N", 0.0, 0.0, 0.5132], ["N", 0.1667, 0.3333, 0.5132], ["N", 0.3333, 0.6667, 0.5132], ["N", 0.3333, 0.1667, 0.5132], ["N", 0.5, 0.5, 0.5132], ["N", 0.6667, 0.8333, 0.5132], ["N", 0.5, 0.0, 0.5132], ["N", 0.6667, 0.3333, 0.5132], ["N", 0.8333, 0.6667, 0.5132], ["N", 0.8333, 0.1667, 0.5132], ["Ga", 0.0, 0.5, 0.4727], ["Ga", 0.1667, 0.8333, 0.4727], ["Ga", 0.0, 0.0, 0.4727], ["Ga", 0.1667, 0.3333, 0.4727], ["Ga", 0.3333, 0.6667, 0.4727], ["Ga", 0.3333, 0.1667, 0.4727], ["Ga", 0.5, 0.5, 0.4727], ["Ga", 0.6667, 0.8333, 0.4727], ["Ga", 0.5, 0.0, 0.4727], ["Ga", 0.6667, 0.3333, 0.4727], ["Ga", 0.8333, 0.6667, 0.4727], ["Ga", 0.8333, 0.1667, 0.4727], ["N", 0.1667, 0.6667, 0.4595], ["N", 0.3333, 1.0, 0.4595], ["N", 0.1667, 0.1667, 0.4595], ["N", 0.3333, 0.5, 0.4595], ["N", 0.5, 0.8333, 0.4595], ["N", 0.5, 0.3333, 0.4595], ["N", 0.6667, 0.6667, 0.4595], ["N", 0.8333, 1.0, 0.4595], ["N", 0.6667, 0.1667, 0.4595], ["N", 0.8333, 0.5, 0.4595], ["N", 0.0, 0.8333, 0.4595], ["N", 1.0, 0.3333, 0.4595], ["Ga", 0.1667, 0.6667, 0.419], ["Ga", 0.3333, 1.0, 0.419], ["Ga", 0.1667, 0.1667, 0.419], ["Ga", 0.3333, 0.5, 0.419], ["Ga", 0.5, 0.8333, 0.419], ["Ga", 0.5, 0.3333, 0.419], ["Ga", 0.6667, 0.6667, 0.419], ["Ga", 0.8333, 1.0, 0.419], ["Ga", 0.6667, 0.1667, 0.419], ["Ga", 0.8333, 0.5, 0.419], ["Ga", 0.0, 0.8333, 0.419], ["Ga", 1.0, 0.3333, 0.419], ["N", 0.0, 0.5, 0.4058], ["N", 0.1667, 0.8333, 0.4058], ["N", 0.0, 0.0, 0.4058], ["N", 0.1667, 0.3333, 0.4058], ["N", 0.3333, 0.6667, 0.4058], ["N", 0.3333, 0.1667, 0.4058], ["N", 0.5, 0.5, 0.4058], ["N", 0.6667, 0.8333, 0.4058], ["N", 0.5, 0.0, 0.4058], ["N", 0.6667, 0.3333, 0.4058], ["N", 0.8333, 0.6667, 0.4058], ["N", 0.8333, 0.1667, 0.4058], ["Ga", 0.0, 0.5, 0.3653], ["Ga", 0.1667, 0.8333, 0.3653], ["Ga", 0.0, 0.0, 0.3653], ["Ga", 0.1667, 0.3333, 0.3653], ["Ga", 0.3333, 0.6667, 0.3653], ["Ga", 0.3333, 0.1667, 0.3653], ["Ga", 0.5, 0.5, 0.3653], ["Ga", 0.6667, 0.8333, 0.3653], ["Ga", 0.5, 0.0, 0.3653], ["Ga", 0.6667, 0.3333, 0.3653], ["Ga", 0.8333, 0.6667, 0.3653], ["Ga", 0.8333, 0.1667, 0.3653], ["N", 0.1667, 0.6667, 0.3521], ["N", 0.3333, 1.0, 0.3521], ["N", 0.1667, 0.1667, 0.3521], ["N", 0.3333, 0.5, 0.3521], ["N", 0.5, 0.8333, 0.3521], ["N", 0.5, 0.3333, 0.3521], ["N", 0.6667, 0.6667, 0.3521], ["N", 0.8333, 1.0, 0.3521], ["N", 0.6667, 0.1667, 0.3521], ["N", 0.8333, 0.5, 0.3521], ["N", 0.0, 0.8333, 0.3521], ["N", 1.0, 0.3333, 0.3521], ["H", 0.3333, 1.0, 0.331], ["H", 0.1667, 0.1667, 0.331], ["H", 0.3333, 0.5, 0.331], ["H", 0.5, 0.8333, 0.331], ["H", 0.6667, 0.6667, 0.331], ["H", 0.6667, 0.1667, 0.331], ["H", 0.8333, 0.5, 0.331], ["H", 0.0, 0.8333, 0.331], ["H", 1.0, 0.3333, 0.331], ["Ga", 0.9982, 0.5032, 0.9999], ["Ga", 0.187, 0.8485, 0.9976], ["Ga", 0.995, 0.9939, 0.0009], ["Ga", 0.1748, 0.328, 0.994], ["Ga", 0.3283, 0.6855, 0.9979], ["Ga", 0.3274, 0.1576, 0.0025], ["Ga", 0.5049, 0.5166, 0.9999], ["Ga", 0.6533, 0.8143, 0.0003], ["Ga", 0.5082, 0.013, 0.9988], ["Ga", 0.6697, 0.3408, 0.0007], ["Ga", 0.8359, 0.6677, 0.0001], ["Ga", 0.8356, 0.1673, 0.0053], ["N", 0.1604, 0.6668, 0.0139], ["N", 0.3456, 0.0038, 0.0162], ["N", 0.1618, 0.1655, 0.0144], ["N", 0.3306, 0.5084, 0.0097], ["N", 0.5027, 0.8391, 0.0122], ["N", 0.4968, 0.3378, 0.0105], ["N", 0.6741, 0.6678, 0.0166], ["N", 0.8239, 0.992, 0.0118], ["N", 0.6741, 0.1763, 0.0139], ["N", 0.8328, 0.5009, 0.0146], ["N", 0.007, 0.8332, 0.0121], ["N", 0.0067, 0.3346, 0.0105], ["Ga", 0.1661, 0.6673, 0.0534], ["Ga", 0.3338, 0.9991, 0.0547], ["Ga", 0.1658, 0.1673, 0.0537], ["Ga", 0.3316, 0.5012, 0.0518], ["Ga", 0.4996, 0.834, 0.053], ["Ga", 0.4994, 0.3343, 0.0529], ["Ga", 0.6682, 0.6667, 0.0552], ["Ga", 0.8319, 0.9971, 0.0539], ["Ga", 0.6656, 0.1672, 0.0543], ["Ga", 0.8336, 0.5008, 0.054], ["Ga", 0.0019, 0.8324, 0.0528], ["Ga", 0.0038, 0.3358, 0.0528], ["N", 0.0, 0.5, 0.0669], ["N", 0.1667, 0.8333, 0.0669], ["N", 0.0, 0.0, 0.0669], ["N", 0.1667, 0.3333, 0.0669], ["N", 0.3333, 0.6667, 0.0669], ["N", 0.3333, 0.1667, 0.0669], ["N", 0.5, 0.5, 0.0669], ["N", 0.6667, 0.8333, 0.0669], ["N", 0.5, 0.0, 0.0669], ["N", 0.6667, 0.3333, 0.0669], ["N", 0.8333, 0.6667, 0.0669], ["N", 0.8333, 0.1667, 0.0669], ["Ga", 0.0, 0.5, 0.1074], ["Ga", 0.1667, 0.8333, 0.1074], ["Ga", 0.0, 0.0, 0.1074], ["Ga", 0.1667, 0.3333, 0.1074], ["Ga", 0.3333, 0.6667, 0.1074], ["Ga", 0.3333, 0.1667, 0.1074], ["Ga", 0.5, 0.5, 0.1074], ["Ga", 0.6667, 0.8333, 0.1074], ["Ga", 0.5, 0.0, 0.1074], ["Ga", 0.6667, 0.3333, 0.1074], ["Ga", 0.8333, 0.6667, 0.1074], ["Ga", 0.8333, 0.1667, 0.1074], ["N", 0.1667, 0.6667, 0.1206], ["N", 0.3333, 1.0, 0.1206], ["N", 0.1667, 0.1667, 0.1206], ["N", 0.3333, 0.5, 0.1206], ["N", 0.5, 0.8333, 0.1206], ["N", 0.5, 0.3333, 0.1206], ["N", 0.6667, 0.6667, 0.1206], ["N", 0.8333, 1.0, 0.1206], ["N", 0.6667, 0.1667, 0.1206], ["N", 0.8333, 0.5, 0.1206], ["N", 0.0, 0.8333, 0.1206], ["N", 1.0, 0.3333, 0.1206], ["Ga", 0.1667, 0.6667, 0.1611], ["Ga", 0.3333, 1.0, 0.1611], ["Ga", 0.1667, 0.1667, 0.1611], ["Ga", 0.3333, 0.5, 0.1611], ["Ga", 0.5, 0.8333, 0.1611], ["Ga", 0.5, 0.3333, 0.1611], ["Ga", 0.6667, 0.6667, 0.1611], ["Ga", 0.8333, 1.0, 0.1611], ["Ga", 0.6667, 0.1667, 0.1611], ["Ga", 0.8333, 0.5, 0.1611], ["Ga", 0.0, 0.8333, 0.1611], ["Ga", 1.0, 0.3333, 0.1611], ["N", 0.0, 0.5, 0.1743], ["N", 0.1667, 0.8333, 0.1743], ["N", 0.0, 0.0, 0.1743], ["N", 0.1667, 0.3333, 0.1743], ["N", 0.3333, 0.6667, 0.1743], ["N", 0.3333, 0.1667, 0.1743], ["N", 0.5, 0.5, 0.1743], ["N", 0.6667, 0.8333, 0.1743], ["N", 0.5, 0.0, 0.1743], ["N", 0.6667, 0.3333, 0.1743], ["N", 0.8333, 0.6667, 0.1743], ["N", 0.8333, 0.1667, 0.1743], ["Ga", 0.0, 0.5, 0.2148], ["Ga", 0.1667, 0.8333, 0.2148], ["Ga", 0.0, 0.0, 0.2148], ["Ga", 0.1667, 0.3333, 0.2148], ["Ga", 0.3333, 0.6667, 0.2148], ["Ga", 0.3333, 0.1667, 0.2148], ["Ga", 0.5, 0.5, 0.2148], ["Ga", 0.6667, 0.8333, 0.2148], ["Ga", 0.5, 0.0, 0.2148], ["Ga", 0.6667, 0.3333, 0.2148], ["Ga", 0.8333, 0.6667, 0.2148], ["Ga", 0.8333, 0.1667, 0.2148], ["N", 0.1667, 0.6667, 0.228], ["N", 0.3333, 1.0, 0.228], ["N", 0.1667, 0.1667, 0.228], ["N", 0.3333, 0.5, 0.228], ["N", 0.5, 0.8333, 0.228], ["N", 0.5, 0.3333, 0.228], ["N", 0.6667, 0.6667, 0.228], ["N", 0.8333, 1.0, 0.228], ["N", 0.6667, 0.1667, 0.228], ["N", 0.8333, 0.5, 0.228], ["N", 0.0, 0.8333, 0.228], ["N", 1.0, 0.3333, 0.228], ["H", 0.3333, 1.0, 0.2491], ["H", 0.1667, 0.1667, 0.2491], ["H", 0.3333, 0.5, 0.2491], ["H", 0.5, 0.8333, 0.2491], ["H", 0.6667, 0.6667, 0.2491], ["H", 0.6667, 0.1667, 0.2491], ["H", 0.8333, 0.5, 0.2491], ["H", 0.0, 0.8333, 0.2491], ["H", 1.0, 0.3333, 0.2491], ["O", 0.9686, 0.5127, 0.963], ["O", 0.7789, 0.5291, 0.7773], ["O", 0.9978, 0.256, 0.7314], ["O", 0.3811, 0.0237, 0.773], ["Si", 0.4674, 0.5655, 0.8257], ["O", 0.4816, 0.4769, 0.708], ["Zr", 0.6931, 0.8172, 0.6851], ["N", 0.024, 0.2093, 0.91], ["O", 0.0225, 0.5745, 0.8156], ["O", 0.9295, 0.7398, 0.6759], ["Si", 0.9008, 0.6591, 0.8929], ["O", 0.5072, 0.3749, 0.7697], ["N", 0.3282, 0.5151, 0.8064], ["N", 0.7733, 0.5185, 0.7216], ["Si", 0.9426, 0.0924, 0.7958], ["Zr", 0.8455, 0.2026, 0.9005], ["Si", 0.8799, 0.8318, 0.7393], ["O", 0.7724, 0.4692, 0.8392], ["Si", 0.4068, 0.9022, 0.9446], ["O", 0.253, 0.7598, 0.7291], ["O", 0.5675, 0.6581, 0.9703], ["O", 0.6944, 0.3559, 0.9611], ["Si", 0.8811, 0.0975, 0.7367], ["O", 0.2346, 0.3481, 0.7609], ["N", 0.1703, 0.0877, 0.9205], ["Si", 0.5726, 0.9738, 0.7186], ["O", 0.7339, 0.7503, 0.7218], ["Si", 0.4771, 0.3737, 0.9092], ["O", 0.5841, 0.5013, 0.9296], ["O", 0.5878, 0.836, 0.8804], ["O", 0.8464, 0.8083, 0.7724], ["N", 0.1986, 0.2693, 0.9584], ["Si", 0.395, 0.082, 0.8485], ["O", 0.4154, 0.2295, 0.6882], ["O", 0.8512, 0.3793, 0.663], ["O", 0.7624, 0.009, 0.9175], ["O", 0.0514, 0.2609, 0.7995], ["O", 0.9394, 0.9611, 0.6171], ["O", 0.9925, 0.6466, 0.8674], ["O", 0.9823, 0.9932, 0.962], ["O", 0.7094, 0.7765, 0.9248], ["Si", 0.1307, 0.597, 0.7268], ["Si", 0.9699, 0.8344, 0.7955], ["O", 0.6453, 0.2055, 0.7816], ["O", 0.8442, 0.07, 0.7694], ["Si", 0.3662, 0.0662, 0.6937], ["N", 0.3181, 0.9756, 0.663], ["O", 0.137, 0.8585, 0.6158], ["O", 0.4601, 0.959, 0.6171], ["O", 0.5461, 0.9443, 0.8021], ["Si", 0.9139, 0.0648, 0.8529], ["O", 0.3462, 0.1007, 0.8792], ["Si", 0.2246, 0.3504, 0.7943], ["O", 0.8335, 0.0122, 0.8217], ["O", 0.3149, 0.9383, 0.9229], ["O", 0.2611, 0.702, 0.7834], ["N", 0.9778, 0.7546, 0.7329], ["Si", 0.1917, 0.27, 0.9195], ["Zr", 0.1133, 0.8044, 0.6535], ["O", 0.5346, 0.654, 0.7614], ["O", 0.0746, 0.612, 0.6428], ["O", 0.8185, 0.9798, 0.6629], ["O", 0.2791, 0.2537, 0.8093], ["Zr", 0.4522, 0.7344, 0.7848], ["Si", 0.654, 0.5715, 0.6357], ["Si", 0.0153, 0.4938, 0.6673], ["Si", 0.5862, 0.2093, 0.9416], ["Si", 0.1751, 0.3462, 0.6487], ["O", 0.7452, 0.0616, 0.7183], ["O", 0.9709, 0.8019, 0.9097], ["Si", 0.7117, 0.3357, 0.6451], ["O", 0.5371, 0.7351, 0.8254], ["N", 0.8008, 0.1213, 0.8625], ["N", 0.0343, 0.5861, 0.6974], ["O", 0.4973, 0.0591, 0.7088], ["O", 0.1905, 0.4026, 0.6171], ["Si", 0.1668, 0.3475, 0.7315], ["O", 0.589, 0.1765, 0.6508], ["O", 0.5397, 0.9405, 0.7519], ["N", 0.8003, 0.6369, 0.9619], ["O", 0.508, 0.2141, 0.831], ["N", 0.0431, 0.0127, 0.7984], ["Si", 0.6565, 0.4928, 0.8586], ["Si", 0.3647, 0.3424, 0.6913], ["Si", 0.3195, 0.0793, 0.9117], ["N", 0.4859, 0.8196, 0.9342], ["O", 0.2436, 0.0201, 0.8325], ["O", 0.2967, 0.8041, 0.9708], ["Si", 0.8386, 0.5159, 0.9487], ["O", 0.2315, 0.0344, 0.973], ["Zr", 0.5931, 0.5271, 0.742], ["N", 0.0217, 0.5503, 0.7562], ["O", 0.5691, 0.3792, 0.882], ["N", 0.0882, 0.7974, 0.7832], ["O", 0.2215, 0.2786, 0.7093], ["Si", 0.0971, 0.6497, 0.7864], ["O", 0.9418, 0.993, 0.7291], ["O", 0.6989, 0.2263, 0.9191], ["O", 0.1075, 0.4181, 0.6677], ["O", 0.3245, 0.3814, 0.6615], ["O", 0.3956, 0.161, 0.6171], ["O", 0.8511, 0.144, 0.6191], ["N", 0.3332, 0.378, 0.903], ["Zr", 0.6098, 0.9424, 0.8455], ["O", 0.9086, 0.7393, 0.8236], ["Si", 0.4361, 0.0659, 0.637], ["N", 0.5613, 0.4957, 0.8323], ["Si", 0.5335, 0.0426, 0.7779], ["O", 0.6543, 0.4424, 0.6517], ["Si", 0.615, 0.8546, 0.9135], ["O", 0.5188, 0.5189, 0.6159], ["O", 0.7978, 0.6512, 0.6176], ["O", 0.7586, 0.6312, 0.8769], ["Si", 0.9296, 0.6127, 0.836], ["Zr", 0.2208, 0.8966, 0.7487], ["O", 0.4566, 0.977, 0.8527], ["N", 0.5202, 0.062, 0.9615], ["O", 0.861, 0.5295, 0.9154], ["O", 0.0821, 0.141, 0.8468], ["Si", 0.9168, 0.0663, 0.6371], ["Si", 0.9146, 0.6461, 0.7031], ["O", 0.2358, 0.0056, 0.7149], ["Si", 0.6656, 0.6449, 0.9457], ["N", 0.4546, 0.2252, 0.9274], ["Si", 0.8778, 0.5688, 0.7504], ["O", 0.0706, 0.1788, 0.649], ["O", 0.76, 0.3531, 0.6127], ["Zr", 0.9332, 0.9641, 0.9126], ["O", 0.89, 0.9386, 0.8732], ["O", 0.6386, 0.6719, 0.6581], ["Si", 0.1681, 0.1053, 0.823], ["O", 0.5377, 0.8423, 0.6989], ["Si", 0.1504, 0.0964, 0.9551], ["Zr", 0.6103, 0.3535, 0.7998], ["O", 0.2072, 0.5058, 0.7241]]}, "definitions": "The barrier for holes is the channel's valence edge less the insulator's, and that for electrons is the insulator's conduction edge less the channel's. By our own rule, the glass's valence edge passes over one filled level for every 20 anions, which in oxides usually puts it 0.2 to 0.7 eV under the highest, and with nitrogen can put it further. Its conduction edge passes over up to as many empty levels that are spread over fewer than ten atoms.", "run_times": ["r²SCAN and HSE06 on the channel's crystal (4 atoms): 11 s on 16 vCPUs (Intel Xeon).", "melt, quench and vibrations of the glass with PET-MAD, 6 runs (113 atoms): 1,919 to 2,531 s each on 4 vCPUs (AMD EPYC).", "r²SCAN relaxation of the glass in the DFT code, 6 runs (113 atoms): 293 to 877 s each on 16 vCPUs (Intel Xeon).", "levels of the glass in the DFT code, once with HSE06 and twice with dielectric-dependent PBE0, 6 runs (113 atoms): 265 to 465 s each on 16 vCPUs (Intel Xeon).", "melt and quench of the insulator on the channel with PET-MAD, 10 runs (303 atoms): 1,390 to 2,240 s each on 16 vCPUs (AMD EPYC).", "r²SCAN relaxation of the stack in the DFT code, 10 runs (393 atoms): 470 to 1,534 s each on 16 vCPUs (Intel Xeon)."]}